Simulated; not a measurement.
{"formula": "MgZnS2", "space_group": "P-4m2", "property": "point defect", "of": {"defect": "interstitial H"}, "method": {"name": "HSE06 supercell at one k-point, with the atoms held where r²SCAN left them after a search in PBEsol, and corrected for its size", "program": "VASP 6.6.1, with our DFT code for the band gap and the permittivities, and pydefect 0.10.1 for the correction", "known_error": "Hydrogen's levels were 0.09 eV from measured ones on average in eight semiconductors, though in wide gaps it came out deep where a shallow state is also seen."}, "notes": ["Charges from +1 to −1 were calculated, in a supercell of 48 atoms whose images lie 10.3 Å apart. There, at one mean-value k-point, away from Γ, VASP relaxed ten defect structures with PBEsol, and then, with r²SCAN, the best at each charge that the defect held. A relaxation stops, often at its first step in the second functional, once it is predicted to gain under 4 meV more in the first or 8 meV in the second, and that gain is counted. One that runs out of steps may have up to 50 meV left. The size correction (after Kumagai and Oba) uses a static permittivity of 7.2 to 7.5 by axis.", "Only its likeliest places were calculated, so a lower one may have been missed. Only the nearest neighbours are listed, so longer bonds may be left out.", "The remaining notes are on the crystal's structure and ground state.", "The gap in r²SCAN is typically 20 to 30% too narrow, by our tests."], "caution": "Some of these results are doubtful; see the notes after them.", "structure": {"cell": {"a": 3.901, "c": 5.545}, "sites": [["Mg", "1a", 0, 0, 0], ["Zn", "1c", 0.5, 0.5, 0.5], ["S", "2g", 0, 0.5, 0.2626]], "relaxed_in": "r²SCAN", "starting_structure": "a calculated one from the Materials Project"}, "values": {"host_band_gap_eV": 3.81, "stable_charges": [1, -1], "transition_levels": [{"charges": "+1/-1", "above_valence_band_eV": 2.41, "below_conduction_band_eV": 1.4}]}, "ground_state": {"method": "r²SCAN", "program": "our DFT code", "energy_above_hull_meV_per_atom": 31, "magnetic_order": "none"}, "notes_on_the_results": {"notes": ["VASP then ran HSE06 on four of the defect's structures and on the perfect cell, with the atoms held. Those are the states that were stable in r²SCAN or might become so, and the hybrid hasn't tested any other charge. The valence-band top is the perfect cell's highest level, moved by r²SCAN's step from its k-point to the true top, and the gap of 3.8 eV is HSE06's by our DFT code.", "As the Fermi level rises through the gap, the defect's charge goes from +1 to −1. (+1/−1) lies 2.41 eV above the valence-band top and 1.40 eV below the conduction-band bottom. It takes more than one electron at once (negative U), and there the charge 0 lies 0.78 eV higher.", "Counting from the valence-band top, the study from r²SCAN's energies, in the same gap, has (+1/−1) at 2.34 eV.", "At a charge of +1, it has 1 S at 1.35 Å, and one Zn atom has moved 0.8 Å away from it. At a charge of −1, it has 1 Zn at 1.73 Å and 2 Mg at 2.01 Å.", "HSE06 often makes so wide a gap too narrow, by a few tenths of an eV or, in the widest, by over 2 eV, so levels may lie further from one edge or both than is given, and one just inside the true gap may be missed."]}, "run_times": {"this_property": ["Our DFT code, r²SCAN single point (4 atoms, 96 k-points): 4 s on 4 vCPUs (AMD EPYC).", "Our DFT code, HSE06 single point (4 atoms, 64 k-points): 4 s on 16 vCPUs (AMD EPYC).", "Our DFT code, r²SCAN single point with band energies (4 atoms, 216 k-points, bands at 4 k-points): 5 s on 4 vCPUs (Intel Xeon 6975P-C).", "Our DFT code, r²SCAN DFPT Γ-point phonons, permittivity and Born charges with their ground state (4 atoms, 96 k-points, further k-points of its own for the field's response): 24 s on 4 vCPUs (Intel Xeon 6975P-C).", "pydefect, finite-size charge corrections, 16 runs: 2 to 3 s each on 4 vCPUs, summing to 34 s.", "Its runs, timed or not, include those on the perfect crystal, and the semilocal search for the defect's structures."]}}